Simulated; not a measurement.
{"material": "amorphous SiO₂/largely crystalline HfO₂ with an oxide layer of 75% B and 25% Ga", "family": "dipole layers between amorphous silica and largely crystalline hafnia", "design": {"dopant": "B", "codopant": "Ga", "share": 25}, "added_cations_1e14_per_cm2": {"B": 5.44, "Ga": 1.81}, "method": "Learned potentials made this structure. NEP89 quenched the two films, and PET-MAD relaxed them, and then, with every mass set to 25 u, melted the middle of the stack at 5000 K, held it at 3200 K for 4.5 ps, cooled it to 1400 K in 9 ps and then to 100 K, and relaxed it. r²SCAN at 500 eV (PAW, Γ point, dipole correction) then relaxed it for up to 12 steps, towards 0.12 eV/Å. Atoms tagged 0 stayed where the potentials put them, and those tagged 2 moved as one body. The undoped stacks' and crystalline oxides' values were calculated beforehand in the DFT code, with the same PAW files. A threshold shift is the vacuum step of a blank, which is the same stack with a layer of HfO₂, less this stack's.", "check_against_measurements": "This method missed its check: for six elements, differences between mean shifts were 0.32 V off, where 0.25 was allowed and predicting no change gives 0.44. That supports a large change's direction, and not its size. The other quantities are unchecked. No measured shift was compared for B. No measured shift was compared for Ga.", "limits": "There is no silicon channel, gate metal or fixed charge, and the layer was put at the interface by hand. The potentials have no explicit long-range electrostatics. PET-MAD's energies favour large dipoles more than r²SCAN's do, so it probably exaggerates differences between layers. The slab's free faces can set its gap. The melt's height is fixed by an assumed volume for each oxide, which the added thickness mostly repeats.", "note": "This is one small glass. Its step scatters from glass to glass by 0.6 to 1.2 V, depending on the layer, so only the mean of many is a prediction. A state's shares are as the DFT code divides it among the atoms, and another division would give other shares.", "zero_of_the_shifts": "The blank only adds HfO₂ to HfO₂, which should shift nothing, yet its vacuum step lies 0.26 ± 0.05 V from that of the stack with no layer, for an unknown cause. So the zero of these shifts is unsure by about that much, and those from the blank were mostly more negative than the measured ones.", "threshold_shift_of_all_cells_V": {"mean": 0.026, "standard_error": 0.08, "cells": 128, "mean_from_the_stack_with_no_layer": 0.29}, "r2SCAN": {"vacuum_step_hafnia_less_silica_eV": -0.815, "slab_gap_eV": 4.444, "highest_filled_state_shares": {"Si": 0.0, "O": 0.95, "Hf": 0.05, "B": 0.0, "Ga": 0.0}, "lowest_empty_state_shares": {"Si": 0.0, "O": 0.39, "Hf": 0.6, "B": 0.01, "Ga": 0.0}, "threshold_shift_V": -0.433, "largest_force_left_eV_per_angstrom": 0.06, "dopants": {"B": {"effective_coordination_number": 2.91, "oxygen_bond_angstrom": 1.369, "share_of_its_oxygens_on_Si": 0.12, "share_of_its_oxygens_on_Hf": 0.88}, "Ga": {"effective_coordination_number": 3.79, "oxygen_bond_angstrom": 1.844, "share_of_its_oxygens_on_Si": 0.12, "share_of_its_oxygens_on_Hf": 0.88}}, "Si_O_Si_bridges": 46, "oxygens_on_one_Si": 4, "O_O_bonds": 0}, "structure_from_the_learned_potentials": {"cell_angstrom": [10.5, 10.5, 29.0], "elements": "Si O O O O O O Si O Si O O Si O Si Si O O O O O O O Si O Si Si Si O Si O O Si O Si O O O Si Si O O O O O O Si Si O O O O O O Si Si O O O O O Si Si O O O O Si O Si O Si Hf O O Hf O O Hf Hf Hf O O Hf O O Hf O O O O O O Hf Hf O O Hf O O O O O O O O Hf O O Hf O O Hf Hf O O Hf O O O O O O Hf O Hf O O O Hf O O O Hf Hf Hf Hf O O O O O Hf Hf O O B O B B O B O Ga B O O O O O B O Ga O", "tags": "11101010101011101001100101010110001111101001011000011100110100110100000121111222111222112121221211121112111222122122121122212111121221212121222211111111111111111111", "positions_angstrom": [[7.513, 3.731, 12.207], [2.343, 10.245, 11.493], [0.191, 3.284, 14.83], [4.388, 4.452, 6.304], [2.839, 7.609, 11.639], [7.135, 4.186, 6.237], [2.392, 2.401, 12.026], [8.097, 5.47, 6.612], [6.998, 2.18, 12.322], [2.338, 1.19, 6.048], [6.367, 1.301, 10.026], [5.652, 2.505, 7.681], [5.675, 6.299, 9.226], [7.064, 6.498, 10.037], [10.194, 4.209, 13.636], [0.326, 8.301, 8.673], [8.359, 8.058, 12.102], [5.387, 7.601, 8.282], [7.51, 8.94, 7.215], [7.405, 9.456, 14.172], [4.048, 5.691, 12.736], [2.685, 3.723, 8.016], [7.8, 0.941, 7.806], [1.548, 3.556, 11.239], [9.202, 10.196, 5.66], [6.167, 0.978, 11.592], [0.176, 9.542, 5.991], [3.358, 6.109, 11.359], [9.549, 5.746, 5.911], [3.159, 1.152, 11.318], [9.528, 6.14, 10.667], [5.148, 8.707, 6.02], [6.307, 1.23, 8.453], [0.181, 9.492, 7.605], [1.817, 8.745, 11.151], [6.388, 4.801, 12.636], [9.517, 8.426, 9.622], [4.406, 6.164, 10.159], [8.3, 5.438, 9.823], [5.132, 10.328, 6.276], [8.643, 3.96, 13.34], [1.743, 5.409, 6.076], [5.978, 4.854, 8.518], [2.296, 4.965, 10.959], [0.517, 6.892, 7.883], [3.344, 1.607, 9.754], [5.509, 5.942, 13.354], [0.481, 6.482, 6.309], [0.49, 7.967, 5.523], [2.345, 2.781, 5.591], [3.814, 0.568, 5.731], [6.562, 9.929, 11.857], [1.654, 8.591, 9.547], [0.347, 3.943, 12.207], [2.765, 4.144, 6.446], [6.256, 7.944, 6.951], [7.992, 4.064, 10.668], [6.012, 7.465, 13.045], [8.501, 5.274, 8.188], [4.606, 1.066, 12.008], [6.557, 0.323, 5.613], [7.849, 10.387, 6.544], [7.058, 8.698, 12.801], [0.06, 5.827, 14.114], [1.267, 0.123, 5.419], [1.113, 2.87, 9.814], [5.297, 0.058, 7.902], [2.272, 2.344, 8.761], [1.971, 1.234, 7.632], [5.749, 4.013, 7.127], [7.004, 6.656, 6.332], [9.544, 7.727, 11.094], [9.99, 2.169, 23.146], [7.488, 7.854, 19.863], [9.8, 1.97, 17.517], [3.891, 5.748, 19.4], [9.82, 0.606, 19.645], [3.593, 3.918, 23.573], [2.15, 7.417, 22.051], [4.741, 5.666, 23.139], [3.561, 4.937, 16.18], [4.892, 5.71, 17.552], [7.925, 6.019, 15.151], [9.989, 5.668, 23.155], [5.99, 5.667, 21.554], [6.032, 0.416, 23.52], [0.528, 2.336, 19.413], [2.88, 2.996, 15.839], [8.841, 7.42, 23.581], [4.018, 1.029, 16.609], [8.844, 0.425, 23.581], [1.854, 0.342, 19.933], [8.842, 3.917, 23.576], [4.739, 9.164, 23.145], [0.339, 9.378, 19.521], [0.74, 9.162, 21.569], [7.16, 4.122, 16.98], [8.386, 0.451, 17.996], [2.443, 5.414, 17.806], [0.784, 3.92, 23.519], [4.81, 7.44, 19.7], [5.238, 5.632, 14.957], [7.294, 3.621, 19.889], [3.268, 9.165, 21.757], [9.791, 7.281, 19.524], [6.642, 1.941, 17.691], [0.58, 8.847, 16.32], [8.52, 2.17, 21.757], [0.784, 0.419, 23.519], [7.406, 7.419, 22.048], [5.937, 8.09, 16.073], [3.592, 7.417, 23.572], [9.991, 9.168, 23.156], [6.538, 6.26, 16.486], [8.519, 9.171, 21.77], [3.264, 5.667, 21.756], [0.816, 1.999, 16.186], [0.747, 2.168, 21.564], [4.55, 3.789, 19.453], [4.564, 0.484, 19.539], [0.738, 5.672, 21.567], [3.271, 2.166, 21.763], [6.033, 3.924, 23.52], [5.727, 2.248, 19.584], [3.593, 0.415, 23.576], [5.752, 9.181, 19.531], [1.855, 1.893, 17.959], [7.16, 0.437, 19.858], [1.728, 9.154, 18.002], [7.407, 0.42, 22.053], [2.103, 7.045, 19.891], [8.518, 5.67, 21.766], [6.032, 7.413, 23.515], [0.791, 5.778, 19.035], [7.404, 3.92, 22.047], [3.096, 0.168, 18.208], [4.739, 2.167, 23.152], [1.758, 4.017, 19.93], [5.993, 2.173, 21.569], [9.954, 4.162, 18.932], [0.783, 7.419, 23.529], [5.993, 9.163, 21.562], [2.155, 3.916, 22.047], [2.156, 0.416, 22.048], [5.126, 3.151, 16.249], [9.667, 9.364, 17.84], [8.449, 7.183, 19.186], [2.333, 5.597, 14.826], [6.355, 3.029, 16.928], [5.693, 8.988, 17.029], [4.49, 9.169, 17.664], [8.318, 9.59, 15.17], [7.998, 6.271, 18.187], [8.194, 4.398, 18.547], [3.999, 2.276, 16.21], [6.768, 9.508, 17.749], [0.388, 8.31, 11.813], [1.041, 0.167, 15.66], [0.136, 6.731, 16.989], [8.361, 0.178, 15.952], [1.336, 6.433, 14.554], [9.285, 8.562, 15.306], [9.494, 6.658, 15.557], [1.333, 7.75, 14.784]]}, "structure_after_r2SCAN": {"cell_angstrom": [10.5, 10.5, 29.0], "elements": "Si O O O O O O Si O Si O O Si O Si Si O O O O O O O Si O Si Si Si O Si O O Si O Si O O O Si Si O O O O O O Si Si O O O O O O Si Si O O O O O Si Si O O O O Si O Si O Si Hf O O Hf O O Hf Hf Hf O O Hf O O Hf O O O O O O Hf Hf O O Hf O O O O O O O O Hf O O Hf O O Hf Hf O O Hf O O O O O O Hf O Hf O O O Hf O O O Hf Hf Hf Hf O O O O O Hf Hf O O B O B B O B O Ga B O O O O O B O Ga O", "tags": "11101010101011101001100101010110001111101001011000011100110100110100000121111222111222112121221211121112111222122122121122212111121221212121222211111111111111111111", "positions_angstrom": [[7.526, 3.687, 12.196], [2.352, 10.225, 11.468], [0.155, 3.148, 14.867], [4.388, 4.452, 6.304], [2.846, 7.582, 11.636], [7.135, 4.186, 6.237], [2.437, 2.373, 12.019], [8.097, 5.47, 6.612], [7.005, 2.139, 12.309], [2.338, 1.19, 6.048], [6.383, 1.256, 10.026], [5.652, 2.505, 7.681], [5.677, 6.298, 9.228], [7.07, 6.486, 10.036], [10.202, 4.099, 13.676], [0.326, 8.301, 8.673], [8.37, 8.016, 12.104], [5.387, 7.601, 8.282], [7.51, 8.94, 7.215], [7.422, 9.374, 14.197], [4.064, 5.655, 12.731], [2.685, 3.723, 8.016], [7.8, 0.941, 7.806], [1.572, 3.525, 11.255], [9.202, 10.196, 5.66], [6.189, 0.926, 11.591], [0.176, 9.542, 5.991], [3.369, 6.083, 11.363], [9.549, 5.746, 5.911], [3.179, 1.124, 11.294], [9.542, 6.117, 10.66], [5.148, 8.707, 6.02], [6.307, 1.23, 8.453], [0.181, 9.492, 7.605], [1.831, 8.72, 11.143], [6.407, 4.758, 12.629], [9.52, 8.411, 9.624], [4.41, 6.152, 10.157], [8.304, 5.424, 9.825], [5.132, 10.328, 6.276], [8.66, 3.875, 13.324], [1.743, 5.409, 6.076], [5.978, 4.854, 8.518], [2.306, 4.937, 10.966], [0.517, 6.892, 7.883], [3.36, 1.603, 9.736], [5.518, 5.873, 13.376], [0.481, 6.482, 6.309], [0.49, 7.967, 5.523], [2.345, 2.781, 5.591], [3.814, 0.568, 5.731], [6.588, 9.882, 11.879], [1.66, 8.573, 9.539], [0.39, 3.874, 12.255], [2.765, 4.144, 6.446], [6.256, 7.944, 6.951], [7.997, 4.04, 10.657], [6.033, 7.399, 13.079], [8.501, 5.274, 8.188], [4.624, 1.004, 11.978], [6.557, 0.323, 5.613], [7.849, 10.387, 6.544], [7.07, 8.638, 12.821], [0.055, 5.702, 14.176], [1.267, 0.123, 5.419], [1.12, 2.848, 9.826], [5.297, 0.058, 7.902], [2.272, 2.344, 8.761], [1.971, 1.234, 7.632], [5.749, 4.013, 7.127], [7.004, 6.656, 6.332], [9.555, 7.702, 11.094], [9.968, 1.978, 23.186], [7.467, 7.684, 19.889], [9.784, 1.826, 17.568], [3.863, 5.561, 19.41], [9.791, 0.444, 19.695], [3.57, 3.726, 23.612], [2.127, 7.225, 22.091], [4.718, 5.475, 23.178], [3.541, 4.768, 16.193], [4.855, 5.555, 17.555], [7.914, 5.837, 15.184], [9.966, 5.477, 23.194], [5.968, 5.476, 21.594], [6.01, 0.224, 23.56], [0.522, 2.173, 19.453], [2.84, 2.816, 15.864], [8.818, 7.228, 23.621], [3.996, 0.864, 16.656], [8.821, 0.234, 23.62], [1.828, 0.162, 19.97], [8.819, 3.726, 23.616], [4.716, 8.972, 23.184], [0.302, 9.22, 19.574], [0.717, 8.97, 21.609], [7.126, 3.953, 17.023], [8.367, 0.297, 18.048], [2.405, 5.196, 17.8], [0.761, 3.728, 23.559], [4.792, 7.252, 19.721], [5.236, 5.506, 14.961], [7.281, 3.424, 19.924], [3.245, 8.974, 21.797], [9.768, 7.108, 19.564], [6.607, 1.771, 17.72], [0.549, 8.709, 16.377], [8.497, 1.978, 21.797], [0.761, 0.227, 23.559], [7.383, 7.227, 22.087], [6.001, 7.93, 16.13], [3.569, 7.225, 23.611], [9.968, 8.976, 23.196], [6.525, 6.081, 16.521], [8.496, 8.979, 21.81], [3.242, 5.475, 21.795], [0.787, 1.848, 16.226], [0.724, 1.976, 21.603], [4.549, 3.606, 19.452], [4.532, 0.298, 19.574], [0.716, 5.48, 21.607], [3.248, 1.974, 21.802], [6.01, 3.732, 23.559], [5.704, 2.052, 19.625], [3.57, 0.223, 23.615], [5.724, 8.994, 19.575], [1.833, 1.707, 17.991], [7.138, 0.261, 19.912], [1.688, 8.977, 18.051], [7.384, 0.228, 22.092], [2.091, 6.821, 19.914], [8.495, 5.478, 21.806], [6.009, 7.222, 23.555], [0.762, 5.61, 19.031], [7.381, 3.728, 22.087], [3.074, -0.017, 18.241], [4.716, 1.975, 23.191], [1.739, 3.83, 19.959], [5.97, 1.982, 21.608], [9.932, 4.003, 18.974], [0.76, 7.227, 23.569], [5.97, 8.971, 21.602], [2.132, 3.725, 22.086], [2.133, 0.224, 22.088], [5.085, 2.996, 16.289], [9.624, 9.191, 17.898], [8.43, 7.01, 19.219], [2.338, 5.452, 14.83], [6.312, 2.865, 16.973], [5.684, 8.836, 17.063], [4.458, 8.98, 17.663], [8.317, 9.46, 15.218], [7.974, 6.094, 18.229], [8.17, 4.216, 18.586], [3.961, 2.111, 16.256], [6.724, 9.397, 17.799], [0.4, 8.292, 11.803], [1.011, 0.022, 15.704], [0.102, 6.57, 17.04], [8.372, 0.04, 16.008], [1.334, 6.297, 14.609], [9.252, 8.408, 15.36], [9.462, 6.512, 15.607], [1.33, 7.608, 14.867]]}, "run_times": ["melt and quench of 2 cells with the learned potential PET-MAD, 64 runs (164 atoms): 2,203 to 5,410 s each on 4 vCPUs (AMD EPYC, Intel Xeon).", "r²SCAN relaxation, 128 runs (164 atoms): 99 to 746 s each on 16 vCPUs (AMD EPYC, Intel Xeon).", "HSE06 single point, 4 runs (164 atoms): 382 to 985 s each on 16 vCPUs (AMD EPYC, Intel Xeon)."]}